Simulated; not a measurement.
{"formula": "Ac3Pa2N5S2", "space_group": "I4/mmm", "property": "Bader charges", "method": {"name": "r²SCAN, with Bader's analysis of the density", "program": "our DFT code", "known_error": "In our tests on over 100 crystals, our DFT code's and VASP's mean charges of an element differed by 0.01 e in the median, and by about 0.3 e at most, in perchlorates, where our DFT code's match a calculation with all the electrons."}, "notes": ["Sites are numbered by element in the order of the structure's list, and are given only where an element's atoms differ by 0.05 e or more.", "A Bader charge is not an oxidation state: in a salt it's usually smaller, and in an alloy it also counts how the atoms share the space.", "Our own script averages the atoms' charges, and gives any maximum of the density on a bond between two like atoms of a non-metal or metalloid to those atoms.", "The values leave out spin–orbit coupling.", "The remaining notes are on the crystal's structure and ground state.", "Few compounds of Pa have been made, so a missing competing phase is likelier than usual.", "The gap in r²SCAN is typically 20 to 30% too narrow, by our tests.", "With spin–orbit coupling a gap in r²SCAN is usually too narrow, so it needn't be nearer the real one than the gap without."], "structure": {"cell": {"a": 4.415, "c": 24.79}, "sites": [["Ac", "2a", 0, 0, 0], ["Ac", "4e", 0, 0, 0.1707], ["Pa", "4e", 0, 0, 0.4106], ["N", "2b", 0, 0, 0.5], ["N", "8g", 0, 0.5, 0.0977], ["S", "4e", 0, 0, 0.295]], "relaxed_in": "r²SCAN", "starting_structure": "a calculated one from the Alexandria database"}, "values": {"mean_charges_e": {"Ac": 2.1, "Pa": 2.51, "N": -1.71, "S": -1.37}, "charges_of_unlike_sites_e": {"N1": -1.77, "N2": -1.7}, "mean_basin_volumes_Å3": {"Ac": 24.0, "Pa": 15.9, "N": 15.7, "S": 29.6}}, "ground_state": {"method": "r²SCAN", "program": "our DFT code", "energy_above_hull_meV_per_atom": 33, "magnetic_order": "none"}, "run_times": {"this_property": ["Our DFT code, r²SCAN single point with Bader charges (12 atoms, 144 k-points): 35 s on 4 vCPUs (Intel Xeon)."]}}